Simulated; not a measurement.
{"formula": "GaN", "space_group": "F-43m", "property": "point defect", "of": {"defect": "interstitial H"}, "method": {"name": "HSE06 supercell at one k-point, with the atoms held where r²SCAN left them after a search in PBEsol, and corrected for its size", "program": "VASP 6.6.1, with our DFT code for the band gap and the permittivities, and pydefect 0.10.1 for the correction", "known_error": "Hydrogen's levels were 0.09 eV from measured ones on average in eight semiconductors, though in wide gaps it came out deep where a shallow state is also seen."}, "notes": ["Charges from +1 to −1 were calculated, in a supercell of 54 atoms whose images lie 9.5 Å apart. There, at one mean-value k-point, away from Γ, VASP relaxed twelve defect structures with PBEsol, and then, with r²SCAN, the best at each charge that the defect held. A relaxation stops, often at its first step in the second functional, once it is predicted to gain under 4 meV more in the first or 8 meV in the second, and that gain is counted. One that runs out of steps may have up to 50 meV left. The size correction (after Kumagai and Oba) uses a static permittivity of 9.9.", "Only the nearest neighbours are listed, so longer bonds may be left out.", "The remaining notes are on the crystal's structure and ground state.", "The gap in r²SCAN is typically 20 to 30% too narrow, by our tests."], "caution": "Some of these results are doubtful; see the notes after them.", "values": {"host_band_gap_eV": 3.0, "stable_charges": [1, -1], "transition_levels": [{"charges": "+1/-1", "above_valence_band_eV": 2.79, "below_conduction_band_eV": 0.21}]}, "structure": {"cell": {"a": 4.498}, "sites": [["Ga", "4a", 0, 0, 0], ["N", "4c", 0.25, 0.25, 0.25]], "relaxed_in": "r²SCAN", "starting_structure": "a calculated one from the Open Quantum Materials Database"}, "ground_state": {"method": "r²SCAN", "program": "our DFT code", "energy_above_hull_meV_per_atom": 7, "magnetic_order": "none"}, "repeats": [{"of": "the study of a defect in HSE06", "report": ["Our DFT code repeated one HSE06 run for each charge that counts, on the structure that was picked from VASP's runs, with its own PAW files. Counting from the valence-band top, it has (+1/−1) at 2.78 eV (2.79 eV). VASP's values are in brackets. The gap, the step from the supercell's k-point to the true valence-band top and the permittivity weren't repeated. Our DFT code's orbitals weren't examined, so VASP's runs decide which states count."], "run_times": {"this_calculation": ["Our DFT code, HSE06 single point, 4 runs (1 k-point): from 29 s (55 atoms, charged cell) to 51 s (55 atoms, spin-polarised) on 16 vCPUs (AMD EPYC), summing to 2.3 min.", "pydefect, finite-size charge corrections, 2 runs: 2 to 3 s each on 4 vCPUs (Intel Xeon).", "Our DFT code, r²SCAN single point with band energies (2 atoms, 9×9×9 k-mesh, bands at 26 k-points): 4 s on 4 vCPUs (AMD EPYC).", "Together these used 38 vCPU-minutes."]}}], "notes_on_the_results": {"notes": ["VASP then ran HSE06 on three of the defect's structures and on the perfect cell, with the atoms held. Those are the states that were stable in r²SCAN or might become so, and the hybrid hasn't tested any other charge. The valence-band top is the perfect cell's highest level, moved by r²SCAN's step from its k-point to the true top, and the gap of 3.0 eV is HSE06's by our DFT code.", "As the Fermi level rises through the gap, the defect's charge goes from +1 to −1. (+1/−1) lies 2.79 eV above the valence-band top and 0.21 eV below the conduction-band bottom. It takes more than one electron at once (negative U), and there the charge 0 lies 0.19 eV higher by a hydrogen-like estimate.", "Counting from the valence-band top, the study from r²SCAN's energies, in the same gap, has (+1/−1) at 2.65 eV.", "At a charge of +1, it has 1 N at 1.04 Å. At a charge of −1, it has 4 Ga at 1.86 Å.", "HSE06 often makes so wide a gap too narrow, by a few tenths of an eV or, in the widest, by over 2 eV, so levels may lie further from one edge or both than is given, and one just inside the true gap may be missed.", "The remaining notes are on the crystal's structure and ground state.", "The crystal lies 7 meV per atom above another structure of this formula, one from the Materials Project in space group P6_3mc."]}, "run_times": {"this_property": ["Our DFT code, r²SCAN single point (2 atoms, 7×7×7 k-mesh): 3 s on 4 vCPUs (Intel Xeon 6975P-C).", "Our DFT code, HSE06 single point (2 atoms, 7×7×7 k-mesh): 2 s on 16 vCPUs (AMD EPYC).", "Our DFT code, r²SCAN single point with band energies (2 atoms, 9×9×9 k-mesh, bands at 4 k-points): 5 s on 4 vCPUs (AMD EPYC).", "Our DFT code, r²SCAN DFPT Γ-point phonons, permittivity and Born charges with their ground state (2 atoms, 9×9×9 k-mesh, 9×9×9 k-mesh for the density and further k-points of its own for the field's response): 14 s on 4 vCPUs (Intel Xeon Platinum 8124M).", "pydefect, finite-size charge corrections, 14 runs: 2 to 3 s each on 4 vCPUs, summing to 31 s.", "Its runs, timed or not, include those on the perfect crystal, and the semilocal search for the defect's structures."]}}